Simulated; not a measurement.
{"material": "P-3m1 La₂O₃(0001) on Pm-3m NiAl(111)", "what": "A dielectric film's permittivity, and the inverse capacitance of its ideal interface, calculated in r²SCAN+rVV10", "check_against_measurements": "The interface capacitance from this method failed its check against measurements, so it is only an ideal, abrupt interface's and shouldn't be taken for a real device's. On six measured capacitors it did worse than guessing, being about 60 m²/F too low for two of amorphous Al₂O₃, for which sapphire stood in, and from 7 too low to 9 too high for the others. The permittivities were far better than guessing, but also missed the bars that were set beforehand: the static one through a few crystals with soft modes, and the electronic one narrowly.", "cell": {"method": "Both lattices are from r²SCAN+rVV10 in VASP, and the electrode is strained to fit the film. This is the pair's smallest fit, whose faces needn't be those that would grow. The learned potential PET-MAD, with D3's dispersion, relaxed 32 placings and chose the endings and how the two lie. r²SCAN+rVV10 in our DFT code then relaxed the stack to 0.01 eV/Å, within any symmetry that it nearly had, and with the electrode's last 3 Å held where that potential left it. The DFT runs have no spin. It wasn't searched for unstable modes, and nothing tests whether the two would react.", "film": {"bulk_lattice_lengths_A": [3.924, 3.924, 6.077], "atoms": 20, "thickness_between_outer_atoms_A": 22.4, "plane_at_the_interface_before_relaxing": "1 O"}, "electrode": {"bulk_lattice_lengths_A": [2.857, 2.857, 2.857], "atoms": 12, "thickness_between_outer_atoms_A": 8.9, "plane_at_the_interface_before_relaxing": "1 Al", "strain_in_the_plane": "−2.9% and −2.9%"}, "shortest_distance_across": "1.85 Å, from the electrode's Al to the film's O"}, "definitions": "The permittivity is along the film's normal. For a film of thickness t, 1/C per area is t/(ε ε₀) plus this one interface's inverse capacitance, and a capacitor's other interface adds its own. t counts from where the film would begin if all its atoms had the density of its middle, and each Å by which that plane is moved into the film adds 11.29/ε m²/F. A negative value only means that the film acts thinner than t. The added oxide thickness is the same quantity in Å of SiO₂. The electrode's imperfect screening is included. A small part of that, the Fermi level's rise within its bands, was worked out from its levels outside the program. Here t counts from 0.89 Å above the electrode's highest atom. Our DFT code's own output counts t from the input's dielectric_boundary, midway between the two sides, and lacks that small part, so it prints another value.", "with_relaxed_ions": {"method": "r²SCAN+rVV10, on 8×8 k-points with 0.15 eV of Gaussian smearing. A charged sheet over the film draws in 3×10¹² electrons per cm², and the values come from a straight line through the potential's change in the film. The ions relax in its field, at 0 K, with the film free along its normal and in shear but clamped in its plane. Constant forces cancel those that the first relaxation left.", "program": "Our DFT code (PAW, 500 eV)", "known_error": "The permittivity was a median of 4% from measurements at room temperature, on 39 crystals, but four of the five measured above 30 came out 18 to 110% too high. The inverse capacitance failed its check, and in trials on about 40 stacks a thicker film, a tighter relaxation or an electrode's finer k-mesh moved it by up to 0.8 m²/F, but for one that then fell into another structure.", "warnings": ["Some of these results are doubtful; see the notes after them."], "errors_from_the_lines_bend_and_any_leak_alone": {"permittivity": 0.3, "inverse_capacitance_m2_per_F": 0.07}, "static_permittivity": 25.1, "inverse_interface_capacitance_m2_per_F": 0.3, "added_oxide_thickness_A": 0.1, "notes_on_the_results": {"warnings": ["The gate stack's results may be inaccurate because the permittivity varies by 1.2% near the middle of the film. Use a thicker film of one material."]}}, "with_frozen_ions": {"method": "r²SCAN+rVV10, on 8×8 k-points with 0.15 eV of Gaussian smearing. A charged sheet over the film draws in 3×10¹² electrons per cm², and the values come from a straight line through the potential's change in the film. The ions are frozen.", "program": "Our DFT code (PAW, 500 eV)", "known_error": "The permittivity was 5% too high on average, against 36 measured crystals. This inverse capacitance wasn't compared with measurements. A k-mesh twice as fine moved it by up to 0.3 m²/F on ten electrodes. VASP repeated it within 0.5 on five of the six stacks that had a value in both codes.", "warnings": ["Some of these results are doubtful; see the notes after them."], "errors_from_the_lines_bend_and_any_leak_alone": {"permittivity": 0.02, "inverse_capacitance_m2_per_F": 0.1}, "electronic_permittivity": 4.43, "inverse_interface_capacitance_m2_per_F": -2.1, "added_oxide_thickness_A": -0.7, "notes_on_the_results": {"warnings": ["The gate stack's results may be far off because 0.8% of the carriers leaked into the film. Try fewer carriers or a smaller smearing width. If the film atoms closest to the channel are conducting, move dielectric_boundary past them."]}}, "bulk_crystal": {"method": "The dielectric response of the film's bulk crystal in r²SCAN+rVV10, along the film's normal, at 0 K and in a fixed cell", "program": "our DFT code", "known_error": "Against measurements, the electronic value was 5% too high on average (41 crystals). The static one was a median of 5% off (43), but up to 60% too high where a mode is soft, and over three times too high in rutile.", "pressure_at_this_lattice_GPa": 0.3, "static_permittivity": 24.9, "electronic_permittivity": 4.42}, "structure": {"about": "As relaxed above. The first 20 atoms are the film's.", "cell_in_the_plane_A": [[3.924, 0.0], [-1.962, 3.398]], "symbols": "O La O La O O La O La O O La O La O O La O La O Ni Al Ni Al Ni Al Ni Al Ni Al Ni Al", "positions_A": "0.00 2.27 39.22; 1.96 1.14 38.61; 0.00 0.01 37.11; 0.00 2.27 35.62; 1.96 1.14 34.96; 0.00 2.27 33.18; 1.96 1.14 32.52; 0.00 0.01 31.03; 0.00 2.27 29.54; 1.96 1.14 28.88; 0.00 2.27 27.10; 1.96 1.14 26.44; 0.00 0.01 24.95; 0.00 2.27 23.46; 1.96 1.14 22.80; 0.00 2.27 21.01; 1.96 1.14 20.35; 0.00 0.01 18.85; 0.00 2.27 17.37; 1.96 1.14 16.78; 0.00 0.01 6.00; 0.00 2.27 6.55; 1.96 1.14 7.41; 0.00 0.01 8.30; 0.00 2.27 9.09; 1.96 1.14 9.95; 0.00 0.01 10.82; 0.00 2.27 11.60; 1.96 1.14 12.47; 0.00 0.01 13.38; 0.00 2.27 14.06; 1.96 1.14 14.93"}, "run_times": ["structure search with the learned potential PET-MAD and D3 (32 atoms): 80 s on 16 vCPUs (AMD EPYC).", "r²SCAN+rVV10 relaxation of the stack in our DFT code (32 atoms): 67 s on 16 vCPUs (AMD EPYC).", "r²SCAN+rVV10 gating of the stack with frozen ions in our DFT code (32 atoms): 79 s on 16 vCPUs (AMD EPYC).", "r²SCAN+rVV10 gating of the stack with relaxed ions in our DFT code (32 atoms): 241 s on 16 vCPUs (AMD EPYC).", "r²SCAN+rVV10 dielectric response of the bulk crystal in our DFT code (5 atoms): 27 s on 16 vCPUs (AMD EPYC)."]}